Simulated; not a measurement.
{"formula": "Ba2AlSbSe5", "space_group": "Cmc2_1", "property": "infrared spectrum", "method": {"name": "r²SCAN+rVV10, from the harmonic vibrations at Γ and the Born charges, with the response to a field in r²SCAN", "program": "dft", "known_error": "In our tests of r²SCAN on 200 measured infrared and Raman lines of 41 crystals, half of the frequencies were within 1.6% and nine in ten within 7%, soft ones worst, but no intensity was compared with a measurement."}, "notes": ["By symmetry, the optical modes are 9A2, seen in Raman spectra alone; and 17A1 + 8B1 + 17B2, seen in both Raman and infrared spectra.", "Only a few kinds of bond are examined in naming a mode's motion, so it may also stretch others.", "The lines are at their harmonic, transverse frequencies. Stability away from Γ wasn't calculated. Intensities are areas, averaged over directions and for a mole of the formula as it's written. A relative one has the largest as 100, and is null where symmetry forbids the line. Brackets give the direction of the field that is absorbed. Only the main shares of the kinetic energy are given.", "The values leave out spin–orbit coupling.", "The remaining notes are on the crystal's structure and ground state.", "The gap in r²SCAN+rVV10 is typically 20 to 30% too narrow, by our tests."], "structure": {"cell": {"a": 4.199, "b": 18.597, "c": 13.451}, "sites": [["Ba", "4a", 0, 0.1157, 0], ["Ba", "4a", 0, 0.1297, 0.3587], ["Al", "4a", 0, 0.4472, 0.2663], ["Sb", "4a", 0, 0.2039, 0.6548], ["Se", "4a", 0, 0.0251, 0.6747], ["Se", "4a", 0, 0.291, 0.0149], ["Se", "4a", 0, 0.3207, 0.3102], ["Se", "4a", 0, 0.3435, 0.6776], ["Se", "4a", 0, 0.494, 0.9211]], "relaxed_in": "r²SCAN+rVV10", "starting_structure": "a calculated one from the Alexandria database"}, "values": {"infrared_active_lines": 42, "strongest_line_cm-1": 25, "its_intensity_km_per_mol": 593, "total_intensity_km_per_mol": 2822, "highest_polar_longitudinal_frequency_cm-1": 393, "lines": [{"frequency_cm-1": 25, "symmetry": "A2", "relative_intensity": null, "raman_active": true, "kinetic_energy": "Sb 89%"}, {"frequency_cm-1": 25, "symmetry": "B1 (∥ a)", "relative_intensity": 100, "raman_active": true, "kinetic_energy": "Sb 76%, Se 21%"}, {"frequency_cm-1": 27, "symmetry": "A1 (∥ c)", "relative_intensity": 0, "raman_active": true, "kinetic_energy": "Se 73%, Sb 16%"}, {"frequency_cm-1": 41, "symmetry": "A1 (∥ c)", "relative_intensity": 0, "raman_active": true, "kinetic_energy": "Ba 62%, Se 35%"}, {"frequency_cm-1": 44, "symmetry": "B2 (∥ b)", "relative_intensity": 2, "raman_active": true, "kinetic_energy": "Se 41%, Ba 39%, Sb 19%"}, {"frequency_cm-1": 49, "symmetry": "B2 (∥ b)", "relative_intensity": 8, "raman_active": true, "kinetic_energy": "Se 67%, Ba 24%"}, {"frequency_cm-1": 57, "symmetry": "A2", "relative_intensity": null, "raman_active": true, "kinetic_energy": "Ba 50%, Se 44%"}, {"frequency_cm-1": 59, "symmetry": "A2", "relative_intensity": null, "raman_active": true, "kinetic_energy": "Se 64%, Ba 31%"}, {"frequency_cm-1": 64, "symmetry": "A1 (∥ c)", "relative_intensity": 10, "raman_active": true, "kinetic_energy": "Se 58%, Ba 32%"}, {"frequency_cm-1": 65, "symmetry": "B2 (∥ b)", "relative_intensity": 0, "raman_active": true, "kinetic_energy": "Ba 48%, Se 37%"}, {"frequency_cm-1": 66, "symmetry": "A1 (∥ c)", "relative_intensity": 7, "raman_active": true, "kinetic_energy": "Se 60%, Ba 18%, Sb 16%"}, {"frequency_cm-1": 68, "symmetry": "B1 (∥ a)", "relative_intensity": 19, "raman_active": true, "kinetic_energy": "Se 63%, Ba 30%"}, {"frequency_cm-1": 69, "symmetry": "A2", "relative_intensity": null, "raman_active": true, "kinetic_energy": "Ba 52%, Se 43%"}, {"frequency_cm-1": 75, "symmetry": "A1 (∥ c)", "relative_intensity": 2, "raman_active": true, "kinetic_energy": "Ba 54%, Se 26%, Sb 17%"}, {"frequency_cm-1": 77, "symmetry": "B2 (∥ b)", "relative_intensity": 3, "raman_active": true, "kinetic_energy": "Se 47%, Ba 38%"}, {"frequency_cm-1": 82, "symmetry": "B1 (∥ a)", "relative_intensity": 0, "raman_active": true, "kinetic_energy": "Ba 50%, Se 41%"}, {"frequency_cm-1": 85, "symmetry": "B2 (∥ b)", "relative_intensity": 3, "raman_active": true, "kinetic_energy": "Ba 58%, Se 26%"}, {"frequency_cm-1": 85, "symmetry": "B1 (∥ a)", "relative_intensity": 0, "raman_active": true, "kinetic_energy": "Ba 49%, Se 43%"}, {"frequency_cm-1": 91, "symmetry": "B2 (∥ b)", "relative_intensity": 3, "raman_active": true, "kinetic_energy": "Se 58%, Sb 20%"}, {"frequency_cm-1": 92, "symmetry": "A1 (∥ c)", "relative_intensity": 5, "raman_active": true, "kinetic_energy": "Ba 56%, Se 39%"}, {"frequency_cm-1": 94, "symmetry": "A2", "relative_intensity": null, "raman_active": true, "kinetic_energy": "Se 69%, Ba 19%"}, {"frequency_cm-1": 108, "symmetry": "B2 (∥ b)", "relative_intensity": 0, "raman_active": true, "kinetic_energy": "Ba 50%, Se 43%"}, {"frequency_cm-1": 112, "symmetry": "A1 (∥ c)", "relative_intensity": 1, "raman_active": true, "kinetic_energy": "Se 44%, Ba 40%"}, {"frequency_cm-1": 115, "symmetry": "A1 (∥ c)", "relative_intensity": 2, "raman_active": true, "kinetic_energy": "Se 68%, Ba 24%"}, {"frequency_cm-1": 118, "symmetry": "B1 (∥ a)", "relative_intensity": 1, "raman_active": true, "kinetic_energy": "Se 95%"}, {"frequency_cm-1": 118, "symmetry": "B2 (∥ b)", "relative_intensity": 4, "raman_active": true, "kinetic_energy": "Se 82%, Ba 16%"}, {"frequency_cm-1": 120, "symmetry": "B2 (∥ b)", "relative_intensity": 0, "raman_active": true, "kinetic_energy": "Se 69%, Ba 20%"}, {"frequency_cm-1": 123, "symmetry": "A2", "relative_intensity": null, "raman_active": true, "kinetic_energy": "Se 78%, Ba 20%"}, {"frequency_cm-1": 125, "symmetry": "A1 (∥ c)", "relative_intensity": 4, "raman_active": true, "kinetic_energy": "Se 66%, Ba 27%"}, {"frequency_cm-1": 126, "symmetry": "A2", "relative_intensity": null, "raman_active": true, "kinetic_energy": "Se 90%"}, {"frequency_cm-1": 131, "symmetry": "B2 (∥ b)", "relative_intensity": 15, "raman_active": true, "kinetic_energy": "Se 73%, Ba 16%"}, {"frequency_cm-1": 134, "symmetry": "B1 (∥ a)", "relative_intensity": 0, "raman_active": true, "kinetic_energy": "Se 94%"}, {"frequency_cm-1": 135, "symmetry": "B1 (∥ a)", "relative_intensity": 42, "raman_active": true, "kinetic_energy": "Se 73%, Ba 26%"}, {"frequency_cm-1": 138, "symmetry": "A2", "relative_intensity": null, "raman_active": true, "kinetic_energy": "Se 84%, Ba 15%"}, {"frequency_cm-1": 138, "symmetry": "A1 (∥ c)", "relative_intensity": 2, "raman_active": true, "kinetic_energy": "Se 56%, Sb 23%, Ba 20%"}, {"frequency_cm-1": 146, "symmetry": "A1 (∥ c)", "relative_intensity": 26, "raman_active": true, "kinetic_energy": "Se 78%"}, {"frequency_cm-1": 149, "symmetry": "B2 (∥ b)", "relative_intensity": 20, "raman_active": true, "kinetic_energy": "Se 77%, Ba 20%"}, {"frequency_cm-1": 154, "symmetry": "A1 (∥ c)", "relative_intensity": 0, "raman_active": true, "kinetic_energy": "Se 91%"}, {"frequency_cm-1": 162, "symmetry": "A1 (∥ c)", "relative_intensity": 19, "raman_active": true, "kinetic_energy": "Se 66%, Sb 34%"}, {"frequency_cm-1": 163, "symmetry": "B2 (∥ b)", "relative_intensity": 0, "raman_active": true, "kinetic_energy": "Se 81%"}, {"frequency_cm-1": 179, "symmetry": "B2 (∥ b)", "relative_intensity": 8, "raman_active": true, "kinetic_energy": "Se 84%"}, {"frequency_cm-1": 181, "symmetry": "A1 (∥ c)", "relative_intensity": 2, "raman_active": true, "kinetic_energy": "Se 96%"}, {"frequency_cm-1": 183, "symmetry": "B2 (∥ b)", "relative_intensity": 0, "raman_active": true, "kinetic_energy": "Se 67%, Sb 28%"}, {"frequency_cm-1": 197, "symmetry": "A1 (∥ c)", "relative_intensity": 0, "raman_active": true, "kinetic_energy": "Se 65%, Sb 35%"}, {"frequency_cm-1": 198, "symmetry": "B2 (∥ b)", "relative_intensity": 21, "raman_active": true, "kinetic_energy": "Se 66%, Sb 34%"}, {"frequency_cm-1": 261, "symmetry": "A2", "relative_intensity": null, "raman_active": true, "kinetic_energy": "Al 79%, Se 21%", "motion": "stretches Al–Se"}, {"frequency_cm-1": 262, "symmetry": "B1 (∥ a)", "relative_intensity": 71, "raman_active": true, "kinetic_energy": "Al 79%, Se 21%", "motion": "stretches Al–Se"}, {"frequency_cm-1": 332, "symmetry": "B2 (∥ b)", "relative_intensity": 45, "raman_active": true, "kinetic_energy": "Al 83%, Se 16%", "motion": "stretches Al–Se"}, {"frequency_cm-1": 339, "symmetry": "A1 (∥ c)", "relative_intensity": 0, "raman_active": true, "kinetic_energy": "Al 83%, Se 16%", "motion": "stretches Al–Se"}, {"frequency_cm-1": 382, "symmetry": "A1 (∥ c)", "relative_intensity": 28, "raman_active": true, "kinetic_energy": "Al 84%, Se 16%", "motion": "stretches Al–Se"}, {"frequency_cm-1": 392, "symmetry": "B2 (∥ b)", "relative_intensity": 2, "raman_active": true, "kinetic_energy": "Al 83%, Se 17%", "motion": "stretches Al–Se"}]}, "ground_state": {"method": "r²SCAN+rVV10", "program": "dft", "energy_above_hull_meV_per_atom": 13, "magnetic_order": "none"}, "notes_on_the_results": {"notes": ["The Born charges, as means over directions and each element's atoms, are 2.82 for Ba, 2.34 for Al, 4.46 for Sb and −2.49 for Se. A line's dipole needn't follow from the mean Born charges, since their principal values run from 2.42 to 3.49 for Ba, from 1.51 to 2.89 for Al, from 2.73 to 6.88 for Sb and from −4.70 to −1.26 for Se."]}, "run_times": {"this_property": ["r²SCAN+rVV10 finite-difference Γ-point phonons with their ground state (18 atoms, 40 k-points): 7.8 min on 16 vCPUs (Intel Xeon).", "r²SCAN DFPT permittivity and Born charges with their ground state (18 atoms, 40 k-points, further k-points of its own for the field's response): 2.3 min on 16 vCPUs (Intel Xeon).", "Together these used 2.7 vCPU-hours."]}}